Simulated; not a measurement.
{"material": "amorphous SiO₂/largely crystalline HfO₂ with an oxide layer of 50% Ce and 50% Sc", "family": "dipole layers between amorphous silica and largely crystalline hafnia", "design": {"dopant": "Sc", "codopant": "Ce", "share": 50}, "added_cations_1e14_per_cm2": {"Ce": 3.63, "Sc": 3.63}, "method": "Learned potentials made this structure. NEP89 quenched the two films, and PET-MAD relaxed them, and then, with every mass set to 25 u, melted the middle of the stack at 5000 K, held it at 3200 K for 4.5 ps, cooled it to 1400 K in 9 ps and then to 100 K, and relaxed it. r²SCAN at 500 eV (PAW, Γ point, dipole correction) then relaxed it for up to 12 steps, towards 0.12 eV/Å. Atoms tagged 0 stayed where the potentials put them, and those tagged 2 moved as one body. The undoped stacks' and crystalline oxides' values were calculated beforehand in the DFT code, with the same PAW files. A threshold shift is the vacuum step of a blank, which is the same stack with a layer of HfO₂, less this stack's.", "check_against_measurements": "This method missed its check: for six elements, differences between mean shifts were 0.32 V off, where 0.25 was allowed and predicting no change gives 0.44. That supports a large change's direction, and not its size. The other quantities are unchecked. No measured shift was compared for Ce. Measured with Sc alone, in other stacks: −0.05 V for a whole film of its oxide, with fixed charge taken out (Adachi et al., ECS Transactions 11(4), 157, 2007).", "limits": "There is no silicon channel, gate metal or fixed charge, and the layer was put at the interface by hand. The potentials have no explicit long-range electrostatics. PET-MAD's energies favour large dipoles more than r²SCAN's do, so it probably exaggerates differences between layers. The slab's free faces can set its gap. The melt's height is fixed by an assumed volume for each oxide, which the added thickness mostly repeats.", "note": "This is one small glass. Its step scatters from glass to glass by 0.6 to 1.2 V, depending on the layer, so only the mean of many is a prediction. A state's shares are as the DFT code divides it among the atoms, and another division would give other shares.", "zero_of_the_shifts": "The blank only adds HfO₂ to HfO₂, which should shift nothing, yet its vacuum step lies 0.26 ± 0.05 V from that of the stack with no layer, for an unknown cause. So the zero of these shifts is unsure by about that much, and those from the blank were mostly more negative than the measured ones.", "threshold_shift_of_all_cells_V": {"mean": -0.417, "standard_error": 0.062, "cells": 126, "mean_from_the_stack_with_no_layer": -0.152}, "r2SCAN": {"vacuum_step_hafnia_less_silica_eV": -1.141, "slab_gap_eV": 1.445, "highest_filled_state_shares": {"Si": 0.0, "O": 0.95, "Hf": 0.05, "Sc": 0.0, "Ce": 0.0}, "lowest_empty_state_shares": {"Si": 0.0, "O": 0.04, "Hf": 0.0, "Sc": 0.0, "Ce": 0.96}, "threshold_shift_V": -0.46, "largest_force_left_eV_per_angstrom": 0.068, "dopants": {"Ce": {"effective_coordination_number": 4.79, "oxygen_bond_angstrom": 2.224, "share_of_its_oxygens_on_Si": 0.37, "share_of_its_oxygens_on_Hf": 0.53}, "Sc": {"effective_coordination_number": 4.24, "oxygen_bond_angstrom": 2.023, "share_of_its_oxygens_on_Si": 0.64, "share_of_its_oxygens_on_Hf": 0.14}}, "Si_O_Si_bridges": 39, "oxygens_on_one_Si": 18, "O_O_bonds": 0}, "structure_from_the_learned_potentials": {"cell_angstrom": [10.5, 10.5, 29.0], "elements": "Si Si Si Si O Si O O O O O O O O Si O Si O O O O Si Si O Si O Si Si O Si O Si O O Si O O Si Si O Si O O O Si O Si O O O O O O O O Si O O O Si O O O O O O Si O O O Si O O O O Hf Hf Hf O O Hf O Hf O Hf O O Hf O O Hf Hf O O Hf Hf O O Hf Hf O O O O Hf O O Hf O Hf O O Hf O O O O O O O Hf O O O O Hf Hf O O O O O Hf Hf O O O O O O O O Hf Hf O O O O O O O Sc Ce O O Sc Sc Ce Sc O O O Ce Ce O O", "tags": "1011010101001010100110011001000000101001000111001101111100101101010111101222222221111221111221211111112211122121212122121112112122111222121222221111111111111111111111", "positions_angstrom": [[5.871, 1.275, 10.825], [0.029, 0.477, 6.162], [6.143, 1.859, 13.653], [1.238, 0.957, 9.755], [0.359, 4.674, 5.522], [9.008, 0.654, 10.934], [9.82, 3.483, 7.544], [7.529, 1.349, 11.165], [0.684, 6.24, 7.732], [5.998, 8.705, 14.784], [0.181, 1.954, 5.51], [3.672, 9.9, 7.814], [10.006, 7.296, 10.112], [10.15, 7.222, 5.533], [4.562, 3.836, 9.471], [7.643, 7.976, 5.611], [10.337, 6.058, 9.102], [6.54, 6.491, 7.409], [8.519, 3.264, 5.242], [5.314, 0.039, 9.92], [7.225, 0.71, 14.137], [5.299, 6.483, 8.421], [2.772, 0.63, 7.212], [6.946, 6.164, 14.156], [0.482, 3.775, 13.637], [7.267, 3.893, 7.464], [9.726, 9.904, 8.682], [1.997, 4.838, 10.966], [4.418, 3.445, 7.913], [9.18, 8.419, 6.038], [9.658, 9.838, 5.362], [4.358, 3.107, 6.343], [4.987, 6.878, 5.331], [2.139, 1.494, 8.44], [2.728, 6.919, 16.822], [1.559, 10.446, 6.37], [2.824, 8.296, 12.746], [0.732, 6.16, 6.102], [6.57, 6.749, 5.821], [5.304, 8.04, 8.924], [3.713, 6.039, 5.993], [9.44, 8.628, 7.657], [3.912, 6.239, 7.597], [5.5, 2.706, 10.166], [4.394, 9.348, 9.218], [5.11, 7.327, 11.808], [8.556, 4.02, 8.419], [9.779, 0.637, 7.606], [5.319, 1.282, 12.344], [8.1, 8.051, 11.896], [2.232, 6.563, 5.6], [10.24, 1.558, 10.219], [5.331, 5.294, 9.533], [9.008, 8.165, 15.035], [8.305, 3.294, 9.779], [9.259, 6.993, 11.582], [7.074, 5.351, 5.171], [8.817, 5.601, 8.742], [9.631, 0.039, 12.282], [9.993, 3.36, 5.933], [0.704, 4.978, 9.982], [2.053, 0.726, 11.107], [3.708, 4.437, 5.645], [0.716, 9.887, 9.371], [3.584, 1.677, 6.254], [1.463, 4.248, 12.386], [7.146, 3.866, 5.839], [3.132, 3.888, 10.251], [3.321, 8.732, 10.3], [8.606, 10.049, 9.8], [3.586, 7.589, 11.509], [5.812, 2.971, 5.609], [8.677, 5.489, 11.858], [0.772, 6.747, 23.776], [7.775, 6.747, 23.769], [4.274, 0.128, 22.299], [6.024, 2.793, 23.399], [7.774, 0.13, 22.3], [6.024, 4.263, 22.006], [9.526, 6.792, 21.814], [9.523, 2.792, 23.406], [9.474, 0.5, 18.339], [2.62, 6.951, 19.737], [7.521, 2.922, 19.409], [0.64, 9.77, 18.42], [6.025, 6.791, 21.813], [9.525, 4.264, 22.015], [5.946, 10.485, 15.734], [0.073, 7.29, 12.508], [4.268, 5.745, 20.215], [4.257, 9.687, 18.378], [7.775, 5.378, 22.296], [7.77, 3.94, 23.826], [0.862, 5.637, 20.169], [0.774, 5.38, 22.302], [7.799, 9.704, 18.487], [2.316, 5.79, 17.99], [4.298, 8.198, 19.791], [8.016, 4.572, 18.278], [2.536, 1.866, 19.688], [0.82, 2.99, 20.025], [6.874, 3.284, 13.312], [2.521, 1.544, 21.817], [2.523, 9.516, 22.015], [9.479, 1.888, 19.707], [0.708, 0.437, 20.142], [5.13, 1.745, 14.928], [0.772, 0.13, 22.302], [6.026, 1.54, 21.816], [5.976, 6.97, 19.708], [2.52, 6.795, 21.818], [6.044, 8.484, 17.869], [4.274, 5.379, 22.298], [6.307, 5.784, 18.124], [4.276, 6.745, 23.772], [0.719, 0.116, 16.424], [9.523, 9.515, 22.01], [4.275, 3.938, 23.825], [4.286, 0.343, 20.162], [6.025, 9.513, 22.009], [5.875, 1.778, 19.739], [7.72, 0.439, 20.172], [7.881, 5.615, 20.14], [0.773, 1.498, 23.777], [9.695, 5.762, 18.188], [9.567, 7.119, 19.687], [2.524, 2.792, 23.402], [4.259, 2.857, 19.565], [7.772, 9.189, 23.827], [0.771, 9.19, 23.827], [7.713, 8.144, 19.867], [2.06, 2.855, 17.759], [0.81, 4.358, 18.515], [2.523, 8.043, 23.403], [4.275, 9.187, 23.826], [0.774, 3.94, 23.829], [7.721, 4.705, 16.259], [7.774, 1.498, 23.776], [2.508, 0.343, 18.333], [4.273, 1.496, 23.771], [2.524, 4.265, 22.013], [9.523, 1.544, 21.82], [6.024, 8.041, 23.399], [9.523, 8.042, 23.4], [2.665, 8.244, 17.841], [0.886, 8.187, 19.787], [2.725, 6.276, 11.096], [1.276, 2.744, 14.626], [0.692, 9.348, 14.087], [4.034, 10.25, 16.372], [9.561, 3.124, 13.102], [8.217, 3.587, 11.657], [1.171, 9.378, 12.035], [1.628, 6.972, 15.714], [9.647, 3.253, 18.136], [6.546, 7.76, 13.017], [0.167, 7.178, 14.505], [6.311, 6.838, 16.147], [8.212, 4.612, 14.384], [10.297, 5.081, 14.432], [7.808, 10.203, 16.475], [4.222, 6.66, 16.288], [2.324, 1.402, 16.093], [9.335, 10.169, 14.825], [9.492, 8.526, 18.139], [5.928, 0.552, 18.09]]}, "structure_after_r2SCAN": {"cell_angstrom": [10.5, 10.5, 29.0], "elements": "Si Si Si Si O Si O O O O O O O O Si O Si O O O O Si Si O Si O Si Si O Si O Si O O Si O O Si Si O Si O O O Si O Si O O O O O O O O Si O O O Si O O O O O O Si O O O Si O O O O Hf Hf Hf O O Hf O Hf O Hf O O Hf O O Hf Hf O O Hf Hf O O Hf Hf O O O O Hf O O Hf O Hf O O Hf O O O O O O O Hf O O O O Hf Hf O O O O O Hf Hf O O O O O O O O Hf Hf O O O O O O O Sc Ce O O Sc Sc Ce Sc O O O Ce Ce O O", "tags": "1011010101001010100110011001000000101001000111001101111100101101010111101222222221111221111221211111112211122121212122121112112122111222121222221111111111111111111111", "positions_angstrom": [[5.907, 1.334, 10.833], [0.029, 0.477, 6.162], [6.274, 2.154, 13.595], [1.226, 1.015, 9.74], [0.359, 4.674, 5.522], [9.024, 0.687, 10.922], [9.82, 3.483, 7.544], [7.558, 1.376, 11.154], [0.684, 6.24, 7.732], [6.24, 9.111, 14.711], [0.181, 1.954, 5.51], [3.672, 9.9, 7.814], [10.04, 7.32, 10.097], [10.15, 7.222, 5.533], [4.58, 3.856, 9.457], [7.643, 7.976, 5.611], [10.337, 6.066, 9.1], [6.54, 6.491, 7.409], [8.519, 3.264, 5.242], [5.338, 0.062, 9.965], [7.41, 1.086, 14.121], [5.299, 6.483, 8.421], [2.772, 0.63, 7.212], [7.067, 6.515, 14.108], [0.628, 4.029, 13.66], [7.267, 3.893, 7.464], [9.726, 9.904, 8.682], [2.049, 4.921, 10.913], [4.418, 3.445, 7.913], [9.18, 8.419, 6.038], [9.658, 9.838, 5.362], [4.358, 3.107, 6.343], [4.987, 6.878, 5.331], [2.139, 1.494, 8.44], [3.059, 7.356, 16.774], [1.559, 10.446, 6.37], [2.813, 8.273, 12.753], [0.732, 6.16, 6.102], [6.57, 6.749, 5.821], [5.279, 8.047, 8.93], [3.713, 6.039, 5.993], [9.44, 8.628, 7.657], [3.912, 6.239, 7.597], [5.514, 2.723, 10.129], [4.413, 9.384, 9.225], [5.131, 7.425, 11.791], [8.556, 4.02, 8.419], [9.779, 0.637, 7.606], [5.402, 1.446, 12.374], [8.105, 8.164, 11.799], [2.232, 6.563, 5.6], [10.234, 1.615, 10.202], [5.354, 5.304, 9.531], [9.21, 8.402, 15.086], [8.318, 3.326, 9.798], [9.308, 7.136, 11.584], [7.074, 5.351, 5.171], [8.817, 5.601, 8.742], [9.678, 0.127, 12.277], [9.993, 3.36, 5.933], [0.707, 4.989, 9.987], [2.075, 0.85, 11.08], [3.708, 4.437, 5.645], [0.713, 9.934, 9.394], [3.584, 1.677, 6.254], [1.59, 4.431, 12.387], [7.146, 3.866, 5.839], [3.152, 3.925, 10.233], [3.33, 8.841, 10.334], [8.623, 10.064, 9.809], [3.601, 7.644, 11.49], [5.812, 2.971, 5.609], [8.8, 5.622, 11.953], [1.092, 7.315, 23.725], [8.095, 7.315, 23.718], [4.595, 0.696, 22.248], [6.344, 3.361, 23.348], [8.094, 0.698, 22.249], [6.344, 4.831, 21.956], [9.846, 7.36, 21.763], [9.843, 3.36, 23.355], [9.757, 1.022, 18.261], [2.932, 7.46, 19.685], [7.822, 3.448, 19.331], [0.925, 10.289, 18.379], [6.345, 7.359, 21.762], [9.845, 4.831, 21.964], [6.19, 10.873, 15.715], [0.079, 7.539, 12.52], [4.597, 6.278, 20.153], [4.556, 10.172, 18.376], [8.095, 5.946, 22.245], [8.09, 4.508, 23.776], [1.165, 6.181, 20.113], [1.094, 5.948, 22.251], [8.098, 10.21, 18.475], [2.661, 6.246, 17.961], [4.596, 8.736, 19.805], [8.341, 5.084, 18.216], [2.858, 2.389, 19.634], [1.152, 3.53, 19.982], [6.996, 3.562, 13.191], [2.841, 2.112, 21.766], [2.843, 10.084, 21.964], [9.794, 2.405, 19.65], [1.0, 0.987, 20.079], [5.3, 2.123, 14.901], [1.092, 0.698, 22.251], [6.346, 2.108, 21.765], [6.278, 7.498, 19.66], [2.84, 7.362, 21.767], [6.318, 8.975, 17.85], [4.594, 5.947, 22.247], [6.649, 6.305, 18.076], [4.596, 7.313, 23.721], [1.032, 0.504, 16.364], [9.843, 10.083, 21.959], [4.595, 4.506, 23.774], [4.595, 0.888, 20.111], [6.345, 10.08, 21.958], [6.192, 2.3, 19.679], [8.037, 0.987, 20.121], [8.217, 6.151, 20.078], [1.094, 2.066, 23.726], [10.014, 6.28, 18.12], [9.882, 7.629, 19.635], [2.844, 3.36, 23.351], [4.578, 3.373, 19.466], [8.093, 9.757, 23.776], [1.091, 9.758, 23.776], [8.017, 8.682, 19.838], [2.35, 3.327, 17.696], [1.125, 4.869, 18.473], [2.843, 8.61, 23.352], [4.595, 9.755, 23.775], [1.094, 4.508, 23.778], [8.013, 5.162, 16.193], [8.094, 2.065, 23.725], [2.807, 0.835, 18.29], [4.593, 2.064, 23.72], [2.844, 4.833, 21.962], [9.843, 2.111, 21.769], [6.344, 8.609, 23.348], [9.843, 8.609, 23.349], [3.034, 8.682, 17.79], [1.21, 8.718, 19.714], [2.767, 6.365, 10.953], [1.48, 3.051, 14.645], [0.852, 9.575, 14.087], [4.295, 10.666, 16.351], [9.723, 3.33, 13.172], [8.412, 3.706, 11.662], [1.27, 9.507, 12.008], [1.899, 7.355, 15.714], [9.97, 3.764, 18.094], [6.559, 8.04, 12.941], [0.387, 7.448, 14.532], [6.658, 7.304, 16.108], [8.358, 4.973, 14.28], [10.482, 5.363, 14.41], [8.072, 10.552, 16.421], [4.543, 7.1, 16.211], [2.639, 1.827, 16.078], [9.548, 10.44, 14.817], [9.786, 9.04, 18.104], [6.237, 1.033, 18.029]]}, "run_times": ["melt and quench of 2 cells with the learned potential PET-MAD, 64 runs (166 atoms): 2,159 to 4,455 s each on 4 vCPUs (AMD EPYC, Intel Xeon).", "r²SCAN relaxation, 127 runs (166 atoms): 387 to 5,953 s each on 16 vCPUs (AMD EPYC, Intel Xeon).", "HSE06 single point, 4 runs (166 atoms): 468 to 1,099 s each on 16 vCPUs (AMD EPYC, Intel Xeon)."]}